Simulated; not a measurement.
{"formula": "NiTiO3", "space_group": "P1", "property": "effective masses", "method": {"name": "r²SCAN+U without spin–orbit coupling or phonons, as the bare bands' conductivity masses, averaged over each edge's carriers at 300 K", "program": "The DFT code and BoltzTraP2 26.3.1"}, "notes": ["A carrier's mass is the harmonic mean over directions.", "The distance to the next band is the least at one k-point, among the states within 0.1 eV of the edge.", "A density-of-states mass is that of one band with both spins which would hold as many carriers.", "The moments are held in their order, which a real crystal may have lost at 300 K. Another order, even of nearly the same energy, can halve or double a heavy mass.", "These masses can depend strongly on the U, and with the same U two codes differed by a quarter in one of our tests. Real carriers in such a crystal may hop as small polarons, which are left out.", "Coordinates of k are in the reciprocal axes of the conventional cell.", "The remaining notes are on the crystal's structure and ground state.", "In our tests on oxides of divalent Mn or Ni, the gap in r²SCAN with a U was mostly too narrow, by up to 1.8 eV.", "r²SCAN+U can choose the wrong magnetic order, or give one to a crystal that really has none."], "caution": "Some of these results are doubtful; see the notes after them.", "structure": {"cell": {"a": 5.451, "b": 8.965, "c": 8.966, "alpha": 68.46, "beta": 84.95, "gamma": 85.05}, "sites": [["Ni", "1a", 0, 0, 0], ["Ni", "1a", 0.0001, 0.2518, 0.2455], ["Ni", "1a", 0.0835, 0.3993, 0.8997], ["Ni", "1a", 0.0905, 0.8975, 0.3956], ["Ni", "1a", 0.4858, 0.7485, 0.2519], ["Ni", "1a", 0.4893, 0.2515, 0.7458], ["Ni", "1a", 0.5897, 0.3985, 0.3972], ["Ni", "1a", 0.9915, 0.7474, 0.7457], ["Ti", "1a", 0.005, 0.5004, 0.5012], ["Ti", "1a", 0.0681, 0.6601, 0.1458], ["Ti", "1a", 0.0774, 0.1449, 0.6452], ["Ti", "1a", 0.4944, 0.496, 0.0044], ["Ti", "1a", 0.4962, 0.0093, 0.4869], ["Ti", "1a", 0.5784, 0.6422, 0.6475], ["Ti", "1a", 0.5837, 0.9023, 0.8933], ["Ti", "1a", 0.6036, 0.1453, 0.1349], ["O", "1a", 0.131, 0.3505, 0.691], ["O", "1a", 0.1367, 0.9592, 0.5976], ["O", "1a", 0.137, 0.842, 0.1994], ["O", "1a", 0.1466, 0.4656, 0.0994], ["O", "1a", 0.2763, 0.5448, 0.3553], ["O", "1a", 0.3014, 0.5994, 0.79], ["O", "1a", 0.3043, 0.0392, 0.8477], ["O", "1a", 0.3153, 0.1017, 0.2915], ["O", "1a", 0.439, 0.1908, 0.5438], ["O", "1a", 0.4465, 0.2949, 0.957], ["O", "1a", 0.446, 0.7031, 0.0336], ["O", "1a", 0.45, 0.7941, 0.4604], ["O", "1a", 0.6271, 0.8592, 0.6963], ["O", "1a", 0.6273, 0.9548, 0.0929], ["O", "1a", 0.6348, 0.3591, 0.1877], ["O", "1a", 0.6373, 0.458, 0.5986], ["O", "1a", 0.7693, 0.5489, 0.8523], ["O", "1a", 0.7798, 0.0472, 0.3519], ["O", "1a", 0.7978, 0.0968, 0.7887], ["O", "1a", 0.8012, 0.5997, 0.2932], ["O", "1a", 0.9344, 0.1996, 0.0493], ["O", "1a", 0.9334, 0.791, 0.9523], ["O", "1a", 0.9392, 0.6882, 0.5479], ["O", "1a", 0.9476, 0.2921, 0.4586]], "relaxed_in": "r²SCAN+U (U = 2.4 eV on Ni and 1.4 eV on Ti)", "starting_structure": "a calculated one from the Materials Project"}, "values": {"electron_mass_mₑ": 17, "electron_masses_by_direction_mₑ": {"at 7° from c": 11, "at 23° from [1−10]": 19, "at 17° from [110]": 36}, "electron_density_of_states_mass_mₑ": 8.0, "effective_density_of_conduction_states_at_300_K_per_cm3": 5.7e+20, "conduction_bottom_at": "zone-boundary point k = (0, 0, 0.5)", "distance_to_the_next_conduction_band_of_its_spin_eV": 0.01, "distance_to_the_conduction_bottom_of_the_other_spin_eV": 0.05, "hole_mass_mₑ": 9.0, "hole_masses_by_direction_mₑ": {"at 5° from the normal to the bc plane": 4.4, "at 12° from [01−1]": 18, "at 12° from [011]": 20}, "hole_density_of_states_mass_mₑ": 4.4, "effective_density_of_valence_states_at_300_K_per_cm3": 2.3e+20, "valence_top_at": "zone-boundary point k = (0, 0.5, 0.5)", "distance_to_the_next_valence_band_of_its_spin_eV": 0.02, "distance_to_the_valence_top_of_the_other_spin_eV": 0.07}, "ground_state": {"method": "r²SCAN+U", "program": "dft", "energy_above_hull_meV_per_atom": 18, "magnetic_order": "ferrimagnetic", "kind_of_order_is_decided_in_this_method": false}, "notes_on_the_results": {"notes": ["The remaining notes are on the crystal's structure and ground state.", "The crystal lies 18 meV per atom above another structure of this formula, a measured one (COD 9007389) in space group R-3.", "The magnetic order is undecided, since the lowest states are too close to rank with confidence.", "The gap depends on the order: in r²SCAN+U and on the same k-points, another state, with opposed spins and no net moment, has a gap that is 0.06 eV wider."], "on_the_method": {"known_error": "We have no test on magnets or on bands as narrow as its electrons' and holes', whose masses depend strongly on the functional and the U, and whose real carriers often hop as small polarons."}}, "run_times": {"this_property": ["r²SCAN+U single point with band energies, 7 runs (40 atoms, 112 k-points, spin-polarised): from 2.8 min (bands at 68 k-points) to 4.7 min (bands at 160 k-points) on 16 vCPUs (AMD EPYC), summing to 28 min.", "BoltzTraP2, band interpolation and Boltzmann transport (40 atoms, 22 bands, 330 irreducible k-points): 6 s on 4 vCPUs (AMD EPYC).", "Together these used 7.5 vCPU-hours."]}}